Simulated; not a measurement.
{"formula": "Na2InCrS4", "space_group": "P2/m", "property": "effective masses", "method": {"name": "r²SCAN without spin–orbit coupling or phonons, as the bare bands' conductivity masses, averaged over each edge's carriers at 300 K", "program": "The DFT code and BoltzTraP2 26.3.1", "known_error": "We have no test on magnets, whose masses depend strongly on the functional."}, "notes": ["A carrier's mass is the harmonic mean over directions.", "The distance to the next band is the least at one k-point, among the states within 0.1 eV of the edge.", "Spin–orbit coupling on its heavy atoms can change the masses markedly.", "The moments are held in their order, which a real crystal may have lost at 300 K. Another order, even of nearly the same energy, can halve or double a heavy mass.", "Values are capped at 50 mₑ. A heavier mass is only rough, and the interpolation's noise can make it far too light.", "The remaining notes are on the crystal's structure and ground state.", "r²SCAN can choose the wrong magnetic order, or give one to a crystal that really has none."], "caution": "The crystal's structure or ground state is in some doubt; see the notes after the results.", "structure": {"cell": {"a": 6.437, "b": 3.703, "c": 6.885, "beta": 108.18}, "sites": [["Na", "1a", 0, 0, 0], ["Na", "1e", 0.5, 0.5, 0], ["In", "1f", 0, 0.5, 0.5], ["Cr", "1g", 0.5, 0, 0.5], ["S", "2m", 0.255, 0, 0.7146], ["S", "2n", 0.2811, 0.5, 0.2946]], "relaxed_in": "r²SCAN", "starting_structure": "a calculated one from the Alexandria database"}, "values": {"electron_mass_mₑ": 1.1, "electron_masses_by_direction_mₑ": {"along b": 0.59, "along [101]": 1.2, "at 3° from [10−1]": 4.9}, "electron_density_of_states_mass_mₑ": 2.0, "effective_density_of_conduction_states_at_300_K_per_cm3": 7e+19, "distance_to_the_next_conduction_band_of_its_spin_eV": 0.31, "hole_mass_mₑ": 1.2, "hole_masses_by_direction_mₑ": {"along b": 0.43, "along a": 4.1, "normal to the ab plane": "over 50"}, "hole_density_of_states_mass_mₑ": 3.0, "effective_density_of_valence_states_at_300_K_per_cm3": 1.3e+20, "distance_to_the_next_valence_band_of_its_spin_eV": 0.02}, "ground_state": {"method": "r²SCAN", "program": "dft", "energy_above_hull_meV_per_atom": 26, "magnetic_order": "antiferromagnetic"}, "notes_on_the_results": {"notes": ["Holes: 0.43 mₑ along b, 4.14 along a and 100 normal to the ab plane, with a harmonic mean of 1.16. Their density-of-states mass, with all bands and valleys, is 3.00 mₑ. At the edge's own wavevector, the next band of its spin lies 0.16 eV lower. Among the states within 0.1 eV of the edge, that vertical distance falls to about 0.02 eV.", "The magnetic cell is twice as large as the crystal's primitive cell. That folds the bands, so the next band can be the same one, brought from another wavevector.", "The remaining notes are on the crystal's structure and ground state.", "Without a U, the gap in r²SCAN of a compound with moments on an open d shell can be several times too narrow."]}, "run_times": {"this_property": ["r²SCAN single point with band energies, 7 runs (16 atoms, 120 k-points, spin-polarised): from 16 s (bands at 1 k-point) to 72 s (bands at 320 k-points) on 16 vCPUs (Intel Xeon), summing to 4.3 min.", "BoltzTraP2, band interpolation and Boltzmann transport (16 atoms, 18 bands, 779 irreducible k-points): 32 s on 4 vCPUs (Intel Xeon).", "Together these used 71 vCPU-minutes."]}}